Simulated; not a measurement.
{"formula": "CdVBr4", "space_group": "C2/m", "property": "refractive index and optical absorption", "method": {"name": "r²SCAN+U+rVV10 by independent particles, moved to HSE06's gap, without excitons, local fields, phonons or spin–orbit coupling", "program": "dft", "known_error": "We have no test on magnets, and in our tests on 54 other crystals with direct gaps over 1.2 eV, it missed the refractive index measured below the gap by 3% on average."}, "notes": ["In a magnet one shift for all transitions is crude, and those within an ion's own shell, which colour many such crystals, are missing. Local fields would lower the index and the absorption most for light polarised perpendicular to its layers. In our tests on four layered semiconductors, that index less the one within the layers was 0.2 to 0.6 too high, so a large birefringence may be half the real one, and a small one many times too small or of the wrong sign.", "The onsets share the error of HSE06's gap. In our tests on 44 magnetic insulators of 3d metals, HSE06 missed the measured gap, mostly an edge of absorption, by 0.7 eV on average, and was usually too wide.", "The remaining notes are on the crystal's structure and ground state.", "In our tests on five chlorides and bromides, the gap in r²SCAN with a U was up to 1.5 eV too narrow.", "r²SCAN+U+rVV10 can choose the wrong magnetic order, or give one to a crystal that really has none."], "structure": {"cell": {"a": 14.171, "b": 3.891, "c": 6.783, "beta": 118.77}, "sites": [["Cd", "2a", 0, 0, 0], ["V", "2d", 0, 0.5, 0.5], ["Br", "4i", 0.1206, 0, 0.4666], ["Br", "4i", 0.3766, 0, 0.0563]], "relaxed_in": "r²SCAN+U+rVV10 (U = 1 eV on V)", "starting_structure": "a calculated one from the Alexandria database"}, "values": {"refractive_index_at_long_wavelengths": 1.99, "electronic_permittivity": 3.98, "refractive_index_at_589_nm": 2.05, "refractive_index_at_589_nm_by_polarisation": {"perpendicular to the bc plane": 2.0, "along b": 2.07, "along c": 2.09}, "birefringence_at_long_wavelengths": 0.077, "birefringence_at_589_nm": 0.095, "abbe_number": 24, "onset_of_direct_absorption_at_1_per_μm_eV": 3.68, "onset_above_band_gap_eV": 0.55, "onset_of_direct_absorption_at_10_per_μm_eV": 4.16, "direct_absorption_at_589_nm_per_μm": 0, "efficiency_of_an_ideal_solar_cell_0.5_μm_thick_by_direct_absorption_percent": 0.9}, "ground_state": {"method": "r²SCAN+U+rVV10", "program": "dft", "energy_above_hull_meV_per_atom": 5, "magnetic_order": "antiferromagnetic"}, "notes_on_the_results": {"notes": ["Every transition is moved up by 0.70 eV, which makes the least direct gap 3.21 eV, as in HSE06. The band gap in HSE06 is 3.13 eV, and without phonons nothing is absorbed between the two.", "The transition across r²SCAN+U+rVV10's least direct gap is forbidden or nearly so: its Kane energy 2|p|²/m is under 0.01 eV. The first transition at that point whose mean Kane energy is 1 eV or more lies 1.35 eV higher.", "Direct absorption that is under 1 per μm, but can still matter in a thick piece, begins at the least direct gap of 3.21 eV.", "Some polarisation reaches 1 per μm at 3.57 eV, and at 3.99 eV all of them do, a spread of 0.41 eV. The first polarisation lies at 5° from c and the last perpendicular to the bc plane, 86° apart.", "Up to 10 eV, the mean ε₂, smoothed by 0.1 eV, has peaks of 1.1 at 4.3 eV, 5.4 at 6.9 eV and 6.5 at 8.1 eV.", "Sunlight (AM1.5G) offers 1.2 mA/cm² above the band gap of 3.13 eV, of which a film 500 nm thick on a mirror, with no reflection at its front, absorbs 0.4 by direct transitions. With only the radiative loss of a perfect absorber with that gap, a film's efficiency would be 0.9%."]}, "run_times": {"this_property": ["HSE06 single point with band energies (12 atoms, 36 k-points, bands at 6 k-points, spin-polarised): 55 s on 16 vCPUs (Intel Xeon).", "r²SCAN+U+rVV10 single point with independent-particle optics (12 atoms, 135 k-points, 130 bands, k·p interpolation between the k-points, spin-polarised): 66 s on 16 vCPUs (Intel Xeon).", "r²SCAN+U+rVV10 single point with independent-particle optics (12 atoms, 135 k-points, 1 k-point for the optics, 36 empty bands, spin-polarised): 46 s on 16 vCPUs (Intel Xeon).", "Together these used 45 vCPU-minutes."]}}